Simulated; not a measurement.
{"formula": "Sr3ScAs3", "space_group": "Cmce", "property": "spin–orbit splittings at the band edges", "method": {"name": "r²SCAN with spin–orbit coupling", "program": "dft", "known_error": "In our tests on 11 semiconductors with no atom heavier than tellurium, r²SCAN's split-off energies were typically 5% under the measured ones (in Carrier and Wei, arXiv:cond-mat/0403409), while its gaps are usually too narrow, and its spin splittings have had only one test against measurement (Sakano et al., arXiv:1205.3005)."}, "notes": ["The bands, and so the gap, were made self-consistent with spin–orbit coupling, with no atom moved.", "The crystal has an inversion, which with time reversal keeps every level twofold, so no band's spins are split.", "Coordinates of k are in the reciprocal axes of the conventional cell.", "The remaining notes are on the crystal's structure and ground state.", "The gap in r²SCAN+rVV10 is typically 20 to 30% too narrow, by our tests."], "caution": "The crystal's structure or ground state is in some doubt; see the notes after the results.", "values": {"r²SCAN_gap_without_the_coupling_eV": 1.53, "r²SCAN_gap_with_the_coupling_eV": 1.51, "valence_top_at": "zone-boundary point k = (1, 0, 0)", "conduction_bottom_at": "zone-boundary point k = (1, 0, 0)", "valence_spin_splitting_meV": 0, "valence_spin_splitting_coefficient_α_eV_Å": 0, "conduction_spin_splitting_meV": 0, "conduction_spin_splitting_coefficient_α_eV_Å": 0}, "structure": {"cell": {"a": 19.41, "b": 6.87, "c": 12.73}, "sites": [["Sr", "8f", 0, 0.1587, 0.1563], ["Sr", "16g", 0.1796, 0.1734, 0.8658], ["Sc", "8d", 0.4129, 0, 0], ["As", "8f", 0, 0.222, 0.3973], ["As", "16g", 0.1606, 0.2167, 0.6219]], "relaxed_in": "r²SCAN+rVV10", "starting_structure": "a calculated one from the Alexandria database"}, "ground_state": {"method": "r²SCAN+rVV10", "program": "dft", "energy_above_hull_meV_per_atom": 47, "magnetic_order": "none"}, "notes_on_the_results": {"notes": ["Without the coupling, the valence edge at the zone-boundary point k = (1, 0, 0) has three levels within 168 meV. With it, the second pair of levels there lies 133 meV lower than the first, and the third 211 meV lower. The closest fit to one threefold level has a split-off energy of 93 meV. That doesn't count as a value, since without the coupling another level lies only 155 meV beyond them, and may be among those pairs.", "Without the coupling, the conduction edge isn't a threefold level that lies clear of the other bands, so it gets no split-off energy.", "The remaining notes are on the crystal's structure and ground state.", "The crystal lies 47 meV per atom above another structure of this formula, one built by analogy with a form of Sr₃InP₃, in space group Pnma."]}, "run_times": {"this_property": ["r²SCAN single point (28 atoms, 12 k-points): 12 s on 4 vCPUs (AMD EPYC).", "r²SCAN single point (28 atoms, 48 k-points): 12 s on 16 vCPUs (AMD EPYC).", "r²SCAN single point with band energies, 3 runs (28 atoms, 12 k-points): from 13 s (bands at 10 k-points) to 29 s (bands at 38 k-points) on 16 vCPUs (AMD EPYC), summing to 57 s.", "r²SCAN single point with band energies (28 atoms, 12 k-points, bands at 6 k-points): 40 s on 4 vCPUs (Intel Xeon).", "r²SCAN+SOC single point with band energies (28 atoms, 12 k-points, with a search for the band edges over many further k-points): 42 s on 16 vCPUs (AMD EPYC).", "Together these used 33 vCPU-minutes."]}}